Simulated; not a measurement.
{"formula": "Y8C3OSe4", "space_group": "R-3m", "property": "optical response and colour of a metal", "method": {"name": "r²SCAN", "program": "dft", "known_error": "In our tests on 21 metals, its reflectance near 633 nm missed the measured one by 4 percentage points in the median, but by 19 to 28 in copper, TiN and AuAl₂, and in an earlier test by 38 in VN."}, "notes": ["The spectrum is that of independent particles, without local fields or spin–orbit coupling. The free electrons' damping isn't calculated, but taken as 0.1 eV. The transitions between bands are smeared by 0.1 eV, and their lifetimes, which would smooth peaks and dips, are left out.", "A reflectance is a flat surface's at normal incidence, and the colour is that of its mirror reflection in daylight. They and ε are means over polarisations. The film is free-standing and has that mean ε, and the sunlight is AM1.5G. The sphere is far smaller than the wavelength, and a value for a range is a mean over photon energy. The dip is the lowest clear local minimum from 390 to 750 nm, and its place is only rough.", "The lowest plasmon is taken as the first energy at which ε₁ rises through zero with an ε₂ under 2, or under 5 if that zero is sharp. The strongest peak of energy loss can lie far higher."], "structure": {"cell": {"a": 7.481, "c": 19.541}, "sites": [["Y", "6c", 0, 0, 0.2354], ["Y", "18h", 0.1632, 0.8368, 0.0988], ["C", "9d", 0.5, 0, 0.5], ["O", "3b", 0, 0, 0.5], ["Se", "3a", 0, 0, 0], ["Se", "9e", 0.5, 0, 0]], "relaxed_in": "r²SCAN", "starting_structure": "a calculated one from the Alexandria database"}, "values": {"unscreened_plasma_energy_of_free_electrons_eV": 3.4, "least_unscreened_plasma_energy_over_polarisations_eV": 2.94, "polarisation_of_plasmon_and_onset": "across c", "lowest_plasmon_eV": 1.25, "interband_onset_eV": null, "width_of_clear_window_above_plasmon_eV": 0.28, "reflectance_percent": {"450 nm": 28, "550 nm": 30, "633 nm": 29, "650 nm": 28}, "permittivity_at_633_nm": {"ε1": 8.8, "ε2": 5.0}, "dip_in_reflectance": {"wavelength_nm": 400, "reflectance_percent": 22}, "interband_ε2": {"0.5 eV": 4.1, "0.75 eV": 1.1, "1 eV": 0.97, "1.25 eV": 0.66, "1.5 eV": 0.71, "2 eV": 5.3, "3 eV": 4.4, "5 eV": 6.9}, "colour_CIELAB": {"L*": 61, "a*": -3, "b*": 3, "C*": 4}, "sunlight_absorbed_by_an_opaque_piece_percent": 66, "daylight_through_a_10_nm_film_percent": 51, "width_of_hyperbolic_range_eV": 0.04, "absorption_of_a_small_sphere_in_water_um2_per_um3": {"400 to 700 nm": 12, "700 to 1350 nm": 12}, "mean_interband_ε2_from_800_to_2500_nm": 1.1}, "ground_state": {"method": "r²SCAN", "program": "dft", "energy_above_hull_meV_per_atom": 23, "magnetic_order": "none"}, "notes_on_the_results": {"notes": ["The free electrons' plasma energy is 3.40 eV (3.6 across c and 2.9 along c). The plasmon is given for light polarised across c, where the crystal conducts best. With the transitions between bands, the lowest plasmon lies at 1.25 eV, where that polarisation's ε₁ rises through zero and ε₂, with the free electrons' part, is 1.1. By axis, the lowest plasmons are: 1.25 eV across c and 0.94 eV along c.", "Up to 8 eV, the mean ε₂ of the transitions between bands has a local peak of 7.3 at 2.6 eV. For light polarised across c, the ε₂ of the transitions between bands is already over 1 at 0.3 eV, the lowest energy that is looked at, so no onset is given. But it falls under 1 higher up. Counting only energies below 5 eV, it stays there longest from 0.88 eV, and that stretch ends at 1.53 eV. It stays under 1 from the plasmon up to 1.53 eV, which is a clear window of 0.28 eV.", "At 633 nm, depending on the polarisation, it reflects 28% across c and 31% along c, a contrast of 3 points.", "Between 0.5 and 5 eV, a small sphere of it in water absorbs with its most prominent peak at 1.10 eV, where its cross-section for each volume is 51 μm² per μm³ and ε is −3.3 + 1.6i for the polarisation that absorbs most. The sphere's plasmon needs ε₁ near −3.5 and a small ε₂.", "From 0.95 eV to 1.25 eV, ε₁ is negative for one polarisation and positive for another, and that is the widest of several such stretches. But to count as hyperbolic it has to be larger in size than ε₂ in both, and no such range is 0.05 eV wide. Within that stretch it comes nearest at 1.17 eV, where ε is −1.7 + 1.3i across c and 2.6 + 2.2i along c."]}, "run_times": {"this_property": ["r²SCAN single point with independent-particle optics (16 atoms, 6×6×6 k-mesh, 218 bands, k·p interpolation between the k-points): 2.7 min on 4 vCPUs (AMD EPYC)."]}}